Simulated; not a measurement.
{"formula": "Ca2MnIr3Si4", "space_group": "P-4m2", "property": "Mössbauer parameters", "of": {"nucleus": "193Ir"}, "method": {"name": "r²SCAN", "program": "dft", "known_error": "These runs use the DFT code's usual PAW data, as the ground state did."}, "notes": ["The hyperfine field rests on the calculated magnetic order, leaves out its orbital and dipolar parts, which can be as large, and isn't given as a value. It has hardly been tested at this nucleus, and may be several times off.", "Spin–orbit coupling is left out, which can move the gradients at and beside Ir. In our tests it moved some heavy elements' by next to nothing, and Bi's in Bi₂Se₃ by over half.", "The gradients are those of the magnetic state, whose order, uneven filling of the orbitals or slight distortion can give a site a gradient or an asymmetry that the structure's symmetry forbids.", "The remaining notes are on the crystal's structure and ground state.", "r²SCAN can give a metal moments that are too large, or that the real one lacks, and can choose the wrong order."], "caution": "Some of these results are doubtful; see the notes after them.", "values": {"sites": {"Ir1": {"isomer_shift_mm_per_s": 0.35, "quadrupole_splitting_mm_per_s": 1.24, "Vzz_1e21_V_per_m2": 8.06, "asymmetry": 0, "Vzz_axis": "along c", "contact_hyperfine_field_T": null}, "Ir2": {"isomer_shift_mm_per_s": 1.56, "quadrupole_splitting_mm_per_s": -2.06, "Vzz_1e21_V_per_m2": -13.3, "asymmetry": 0.2, "Vzz_axis": "along c (towards a neighbouring Si)", "contact_hyperfine_field_T": null}}, "mean_isomer_shift_mm_per_s": 1.15}, "structure": {"cell": {"a": 4.045, "c": 10.261}, "sites": [["Ca", "2g", 0, 0.5, 0.2507], ["Mn", "1a", 0, 0, 0], ["Ir", "1b", 0.5, 0.5, 0], ["Ir", "2g", 0, 0.5, 0.6264], ["Si", "1c", 0.5, 0.5, 0.5], ["Si", "1d", 0, 0, 0.5], ["Si", "2g", 0, 0.5, 0.8664]], "relaxed_in": "r²SCAN", "starting_structure": "a calculated one from the Alexandria database"}, "ground_state": {"method": "r²SCAN", "program": "dft", "energy_above_hull_meV_per_atom": 76, "magnetic_order": "antiferromagnetic"}, "notes_on_the_results": {"notes": ["The parameters are for atoms at rest. Velocities are for the γ ray of 73 keV. The splitting has the sign of eQVzz, for the ground level's tabulated quadrupole moment Q of +751 mb (Stone, IAEA, INDC(NDS)-0833, 2021). A site's number counts its element's sites in the structure's order.", "At Ir1 the calculation gives a contact hyperfine field of size 57.8 T.", "At Ir2, a coarser mesh of k-points changes the quadrupole splitting by 0.15 mm/s.", "At Ir2 the calculation gives a contact hyperfine field of size 1.5 T.", "By Löwdin's projections in the DFT code, Ir1's d orbitals hold 8.11 electrons, and dxy + dx²−y² − (dxz + dyz)/2 − dz² is −0.09, with z along the axis of Vzz; Ir2's d orbitals hold 8.20 electrons, and dxy + dx²−y² − (dxz + dyz)/2 − dz² is +0.03, with z along the axis of Vzz. These counts move charge from anions to cations, so they compare only between sites with like neighbours, and to about 0.03 electron. A positive imbalance makes Vzz more positive, but uneven p orbitals, which aren't counted, often outweigh it.", "The isomer shift is against Ir metal, from the density at the nucleus by a straight line that is fitted to the measured shifts of 7 sites. So few sites make the known error itself unsure, and five of them are complex ions, which we calculated in salts of our own choice."]}, "run_times": {"this_property": ["r²SCAN single point with electric field gradients (20 atoms, 576 k-points, spin-polarised): 76 s on 16 vCPUs (Intel Xeon).", "r²SCAN single point with electric field gradients on a coarser k-mesh as a check (20 atoms, 288 k-points, spin-polarised): 4.7 min on 4 vCPUs (Intel Xeon).", "r²SCAN single point (20 atoms, 432 k-points, spin-polarised): 78 s on 16 vCPUs (AMD EPYC).", "Together these used 60 vCPU-minutes."]}}